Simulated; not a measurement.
{"formula": "Li2Pt3B", "space_group": "P4_332", "property": "relaxed structure and ground state", "method": {"name": "optB86b-vdW", "program": "VASP 6.6.1", "in_general": "The crystal is relaxed with density functional theory in VASP, a plane-wave PAW code, using optB86b-vdW, a nonlocal van der Waals functional, with spin. DFT starts from a learned potential's guess (PET-MAD or PET-OMat) where that lies near the starting structure, and from the starting structure too where the guess goes far. A few collinear magnetic orders are tried wherever a moment survives, and the relaxation keeps the starting symmetry unless such an order lowers it. All this is at 0 K, for perfectly ordered crystals, without zero-point energy, spin–orbit coupling or a Hubbard U. VASP gives the energies, forces and stresses, and our own optimiser moves the atoms and the cell, with the stress corrected for the finite cutoff."}, "structure": {"cell": {"a": 6.803}, "sites": [["Li", "8c", 0.4465, 0.4465, 0.4465], ["Pt", "12d", 0.125, 0.689, 0.561], ["B", "4a", 0.125, 0.125, 0.125]], "relaxed_in": "optB86b-vdW", "starting_structure": "a measured one from the Crystallography Open Database", "before_relaxation": {"space_group": "P4_332", "cell": {"a": 6.755}, "sites": [["Li", "8c", 0.457, 0.457, 0.457], ["Pt", "12d", 0.125, 0.6921, 0.5579], ["B", "4a", 0.125, 0.125, 0.125]]}}, "values": {"volume_Å3_per_atom": 13.12, "density_g_per_cm3": 12.87, "formation_energy_eV_per_atom": -0.547, "band_gap_eV": 0.0, "magnetic_order": "none"}, "measured": ["Measured at an unlisted temperature: a = 6.755 Å (Eibenstein and Jung, Journal of Solid State Chemistry, 1997; COD 1511225). The relaxed volume is 2.1% larger. In the measured cell, the relaxed fractional coordinates put every atom within 0.13 Å of its measured place. One Pt atom's 2 nearest Li in the measured crystal lie at a mean of 2.63 Å, and in the relaxed one the same atoms lie at a mean of 2.76 Å. Either the calculation or the measurement may be at fault, since published coordinates are often much less sure than the cell."], "notes_on_the_results": {"notes": ["Relaxed Li₂Pt₃B: space group P4_332, 24 atoms in the primitive cell, 13.12 Å³ per atom, 12.87 g/cm³", "Neighbours: Li has 3 Li at 2.59 Å and 9 Pt (3 at 2.76, 3 at 2.82 and 3 at 2.85 Å). Pt has 2 B at 2.16 Å (149° apart), 6 Li (2 at 2.76, 2 at 2.82 and 2 at 2.85 Å) and 4 Pt at 2.76 Å. B has 6 Pt at 2.16 Å.", "Formation energy: −0.547 eV per atom, from bcc Li (space group Im-3m), fcc Pt (space group Fm-3m) and α-rhombohedral B (space group R-3m).", "Magnetism: no moments. No lower state came from starting with parallel spins.", "Band gap (optB86b-vdW): none, so it is a metal. The density of states at the Fermi level, averaged over about 0.1 eV, is 0.36 per eV per atom."]}, "run_times": {"this_calculation": ["VASP, optB86b-vdW single point, 4 runs (24 atoms): from 40 s (3×3×3 k-mesh, spin-polarised, light settings) to 86 s (5×5×5 k-mesh, spin-polarised, light settings) on 32 vCPUs (AMD EPYC), summing to 4.2 min.", "The learned potential PET-OMat, finite-difference Hessian to precondition DFT's relaxation, 2 runs (24 atoms): 9 s each on 4 vCPUs (AMD EPYC).", "VASP, optB86b-vdW relaxation, 2 runs (24 atoms, 3 steps): 1.9 min (54 k-points) and 2.3 min (128 k-points) on 32 vCPUs (AMD EPYC).", "VASP, optB86b-vdW single point with band energies (24 atoms, 128 k-points, bands at 36 k-points): 2.8 min on 32 vCPUs (AMD EPYC).", "Together these used 6.0 vCPU-hours."]}}